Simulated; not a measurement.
{"material": "bilayer TaNi₂Se₃", "family": "van der Waals bilayers", "design": {"layer": "TaNi2Se3"}, "joint": "bilayer TaNi₂Se₃", "method": "Two layers in vacuum, at 0 K, with their atoms and lattice relaxed in r²SCAN+rVV10 (PAW, 500 eV, and 700 eV for the lattice). They are also pressed up to 1.2 Å closer and relaxed again, and the lower minimum is kept. Stiffnesses are those between the layers' centres of mass, with each plane of atoms free to move as a whole, and that for shear is the mean of two directions. The parted layers keep the joint's lattice. Where a crystal has two unlike gaps that alternate, only one is calculated. Band gaps are found on a k-mesh, where any spin–orbit shift is r²SCAN's, and any shift to HSE06 is interpolated from a mesh that may be coarser. Energies and forces have no spin–orbit coupling or dipole correction. No other stacking, magnetic order or charge-density wave is sought.", "check_against_measurements": {"summary": "Against the shear modes of few-layer graphene, hBN and 18 stacks of chalcogenides, measured by Raman scattering or pump and probe, the mean shear stiffness was 38% off in a change between two of them, and it met the check's bar only without Bi₂Te₃ (Zhao et al., 2014), which had been set aside beforehand. It was too low in every case, and by 26 to 62% in the tellurides, among them MnBi₂Te₄ (Bartram et al., 2022), the only magnet or ternary, and one crystal's softer direction was threefold off (Froehlicher et al., 2017). Against breathing modes the normal stiffness was too low in 17 of 20 crystals, and most of its error is from Bi₂Te₃ and MnBi₂Te₄, whose measurements others contradict. The gap was 0.15 Å wider on average than 26 bulk crystals' (Crystallography Open Database), or 0.08 Å without the four whose outermost atoms are pnictogens. The work of separation missed its bar, and at 0.19 J/m² off in a change did no better than predicting none.", "properties": {"shear stiffness": {"bar": "met", "least_change_taken_as_resolved": "40%"}, "normal stiffness": {"bar": "missed, with an error in a change of 76% on all 20 crystals, against a bar of 28%, and 104% for predicting no change", "least_change_taken_as_resolved": "80%"}, "gap between the layers": {"bar": "missed, with an error in a change of 0.33 Å, against a bar of 0.15, and 0.64 for predicting no change", "least_change_taken_as_resolved": "0.35 Å"}}, "failed": {"work of separation": "an error in a change of 0.19 J/m², against a bar of 0.10 and 0.19 for predicting no change"}}, "start": "The layers began as they lie in a library's structure of the crystal, which a learned potential had relaxed. The library doesn't list that structure as measured. Their gap began at 3.11 Å. Once relaxed, they were pressed 1.2 Å closer and relaxed again, which led to the same energy, within 0.002 J/m².", "spins": "The spins began parallel. The cell's moment is 0.50 μB.", "k_mesh": [15, 6], "values": {"normal_stiffness_GPa_per_nm": 64.9, "breathing_mode_per_cm": 27.4, "breathing_mode_share_of_rigid_motion": 1.0, "shear_stiffness_GPa_per_nm": 13.9, "shear_modes_per_cm": [12.5, 12.8], "gap_between_outermost_nuclei_angstrom": 2.839, "nearest_atoms": "Se–Se", "nearest_distance_angstrom": 3.56, "work_of_separation_J_per_m2": 0.346, "rigid_pull_angstrom_and_J_per_m2": [[-0.362, 0.0635], [-0.182, 0.0135], [-0.002, 0.0], [0.178, 0.0091], [0.358, 0.0309], [0.538, 0.0588], [0.718, 0.0888], [0.898, 0.1183], [1.078, 0.1457]], "one_layer_as_it_lies_in_the_joint": {"method": "r²SCAN+rVV10 without spin–orbit coupling", "band_gap_eV": 0}, "bilayer": {"method": "r²SCAN+rVV10 without spin–orbit coupling", "band_gap_eV": 0}}, "structure_before_relaxing": {"lattice_angstrom": [[3.5782, 0.0, 0.0], [0.0, 10.4525, 0.0], [0.0, 0.0, 25.92]], "symbols": ["Ta", "Se", "Se", "Ni", "Ni", "Se", "Se", "Ni", "Ta", "Ni", "Se", "Se", "Ta", "Se", "Se", "Ni", "Ni", "Se", "Se", "Ni", "Ta", "Ni", "Se", "Se"], "positions_angstrom": [[2.684, 4.573, 9.749], [0.895, 5.82, 11.406], [2.684, 2.482, 11.168], [0.895, 6.417, 8.866], [0.895, 2.484, 9.623], [0.895, 4.193, 7.899], [2.684, 7.697, 7.886], [2.684, 7.099, 10.426], [0.895, 8.943, 9.543], [2.684, 0.58, 9.669], [0.895, 0.582, 8.124], [2.684, 9.323, 11.393], [2.684, 1.509, 16.377], [0.895, 2.756, 18.034], [2.684, 9.871, 17.796], [0.895, 3.353, 15.494], [0.895, 9.873, 16.251], [0.895, 1.13, 14.527], [2.684, 4.633, 14.514], [2.684, 4.036, 17.054], [0.895, 5.879, 16.171], [2.684, 7.969, 16.297], [0.895, 7.971, 14.752], [2.684, 6.259, 18.021]], "layer": [0, 0, 0, 0, 0, 0, 0, 0, 0, 0, 0, 0, 1, 1, 1, 1, 1, 1, 1, 1, 1, 1, 1, 1]}, "structure": {"lattice_angstrom": [[3.5206, 0.0, 0.0], [0.0, 10.3564, 0.0], [0.0, 0.0, 25.92]], "symbols": ["Ta", "Se", "Se", "Ni", "Ni", "Se", "Se", "Ni", "Ta", "Ni", "Se", "Se", "Ta", "Se", "Se", "Ni", "Ni", "Se", "Se", "Ni", "Ta", "Ni", "Se", "Se"], "positions_angstrom": [[2.64, 4.546, 9.915], [0.88, 5.789, 11.542], [2.64, 2.471, 11.316], [0.88, 6.382, 9.008], [0.88, 2.462, 9.785], [0.88, 4.151, 8.074], [2.64, 7.617, 8.015], [2.64, 7.038, 10.578], [0.88, 8.859, 9.661], [2.64, 0.588, 9.801], [0.88, 0.578, 8.267], [2.64, 9.259, 11.509], [2.64, 1.497, 16.261], [0.88, 2.74, 17.907], [2.64, 9.778, 17.655], [0.88, 3.318, 15.344], [0.88, 9.768, 16.121], [0.88, 1.097, 14.413], [2.64, 4.568, 14.38], [2.64, 3.974, 16.914], [0.88, 5.81, 16.007], [2.64, 7.894, 16.137], [0.88, 7.886, 14.606], [2.64, 6.206, 17.848]], "layer": [0, 0, 0, 0, 0, 0, 0, 0, 0, 0, 0, 0, 1, 1, 1, 1, 1, 1, 1, 1, 1, 1, 1, 1]}, "run_times": ["r²SCAN+rVV10 relaxation of the lattice in the DFT code, 2 runs (24 atoms): 977 to 2,263 s each on 16 vCPUs (AMD EPYC).", "r²SCAN+rVV10 relaxation, 3 runs (12 to 24 atoms): 94 to 458 s each on 16 vCPUs (AMD EPYC).", "r²SCAN+rVV10 single points, 77 runs (24 atoms): 88 to 892 s each on 16 vCPUs (AMD EPYC, Intel Xeon).", "a step, with no result: 810 s on 16 vCPUs (AMD EPYC).", "r²SCAN+rVV10 relaxation of the lattice in the DFT code, 4 runs (24 atoms): 2,987 to 4,857 s each on 16 vCPUs (AMD EPYC, Intel Xeon).", "r²SCAN+rVV10 relaxation, 3 runs (12 to 24 atoms): 552 to 2,940 s each on 16 vCPUs (Intel Xeon).", "r²SCAN+rVV10 single points, 78 runs (24 atoms): 355 to 2,898 s each on 16 vCPUs (AMD EPYC, Intel Xeon).", "r²SCAN+rVV10 band edges, 2 runs (12 to 24 atoms): 387 to 421 s each on 16 vCPUs (AMD EPYC, Intel Xeon)."]}